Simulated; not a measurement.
{"formula": "Cu2Zn(PO4)(OH)3·2H2O", "space_group": "P2_1/c", "property": "magnetic ground state among collinear orders", "method": {"name": "r²SCAN", "program": "dft", "known_error": "On insulators without a U in our tests, it told rightly whether a magnet has a net moment or is an antiferromagnet in 124 of 135, missed measured ordered moments by 0.4 μB on average, and gave an order to 9 of 22 that really have none. Its competing phases and elements may have used any of our builds. Put on one zero, their energies agreed within 0.13 meV per atom in nine of ten, but about one magnetic run in fifty ended in another state."}, "notes": ["The moments are spins alone, and a site's is that within a sphere whose radius is about 0.4 of its atom's shortest bond.", "A label such as Cu1 counts that element's sites, in the structure's order."], "caution": "Some of these results are doubtful; see the notes after them.", "values": {"magnetic_order": "antiferromagnetic", "kind_of_order_is_decided_in_this_method": true, "net_moment_μB_per_formula_unit": 0.0, "site_moments_μB": {"Cu1": [0.69, -0.69], "Cu2": [0.71, -0.71], "O2": [0.07, -0.07], "O4": [0.06, -0.06], "O6": [0.05, -0.05]}, "list_of_orders": [{"order": "spins opposed in none of the Cu1–Cu2 pairs at 2.94 Å, all of the Cu1–Cu1 pairs at 2.98 Å, all of the Cu1–Cu2 pairs at 3.19 Å and all at 7.30 Å", "energy_meV_per_magnetic_atom": -4.1}, {"order": "the ground state's order (spins opposed in none of the Cu1–Cu2 pairs at 2.94 Å, all of the Cu1–Cu1 pairs at 2.98 Å, all of the Cu1–Cu2 pairs at 3.19 Å and none at 7.30 Å)", "energy_meV_per_magnetic_atom": -4.0}, {"order": "spins opposed in 1/4 of the Cu1–Cu2 pairs at 2.94 Å, all of the Cu1–Cu1 pairs at 2.98 Å, 3/4 of the Cu1–Cu2 pairs at 3.19 Å and 1/4 at 7.30 Å", "energy_meV_per_magnetic_atom": -2.9}, {"order": "spins opposed in all of the Cu1–Cu2 pairs at 2.94 Å, none of the Cu1–Cu1 pairs at 2.98 Å, all of the Cu1–Cu2 pairs at 3.19 Å and all at 7.30 Å", "energy_meV_per_magnetic_atom": -1.7}, {"order": "parallel spins", "energy_meV_per_magnetic_atom": 0}]}, "structure": {"cell": {"a": 7.467, "b": 10.172, "c": 9.751, "beta": 102.24}, "sites": [["Cu", "4e", 0.0065, 0.0694, 0.3655], ["Cu", "4e", 0.0436, 0.2486, 0.6401], ["Zn", "4e", 0.4322, 0.075, 0.2881], ["H", "4e", 0.136, 0.0173, 0.1527], ["H", "4e", 0.1604, 0.6795, 0.6191], ["H", "4e", 0.1871, 0.1417, 0.8971], ["H", "4e", 0.2286, 0.6125, 0.9823], ["H", "4e", 0.2442, 0.6876, 0.2871], ["H", "4e", 0.2732, 0.6152, 0.5175], ["H", "4e", 0.3031, 0.0948, 0.7907], ["P", "4e", 0.439, 0.2034, 0.5838], ["O", "4e", 0.0966, 0.5939, 0.9639], ["O", "4e", 0.1225, 0.7157, 0.2362], ["O", "4e", 0.1546, 0.6136, 0.5425], ["O", "4e", 0.1647, 0.0846, 0.2276], ["O", "4e", 0.179, 0.0937, 0.8095], ["O", "4e", 0.2299, 0.2178, 0.5276], ["O", "4e", 0.4678, 0.6581, 0.0345], ["O", "4e", 0.4781, 0.1034, 0.7054], ["O", "4e", 0.4773, 0.6624, 0.3626]], "relaxed_in": "r²SCAN", "starting_structure": "a calculated one from the Materials Project"}, "ground_state": {"method": "r²SCAN", "program": "dft", "energy_above_hull_meV_per_atom": 8}, "notes_on_the_results": {"notes": ["By their coarse meshes of k-points, the list's energies can be several meV off.", "Spins are parallel out to 2.93 Å, and opposed in all of the Cu1–Cu1 pairs at 3.00 Å and in all of the Cu1–Cu2 pairs at 3.20 Å. The spins form (001) layers 2.1 to 2.6 Å apart, two up and two down.", "This is the lowest state found from 53 collinear starts. The list's distances and energies, per Cu, are from rougher runs with fewer k-points, on the structure relaxed from parallel spins. With the two compared states relaxed and with the full k-points, this state lies 4.6 meV per Cu below parallel spins. The list leaves out further states, from −2.8 up.", "Without a U, the gap in r²SCAN of a compound with moments on an open d shell can be several times too narrow."]}}